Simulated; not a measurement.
{"series": "Loss of X from Hf(MeCp)X3 as a radical, in the gas", "what_changes": "the ligand X", "about": "These values are gathered from the members' own records, and the series may have further members that aren't given here. A pair of members is compared in the methods that have both. The methods disagree on it if two put it in opposite orders, each by more than any stated margin, and it's otherwise too close to tell if one is within that margin. Signs are counted likewise. A percentage is null where the mean size is within the margin. Agreement between methods doesn't show that they're right.", "quantities": [{"quantity": "the reaction's enthalpy at 298 K, in kJ/mol", "methods_and_checks": ["Single points, in Gaussian bases, on PBE0-D3(BJ) structures, with shared vibrational and spin–orbit terms. CCSD(T) is in a triple-zeta basis, with MP2's correction to quadruple zeta. A member may never have been made. The check that follows covers only the members that are marked as within it. On 30 measured transition metals' bond enthalpies (nearly all to F, Cl or methyl, and none of them to Zr or Hf), ωB97M-V is off by a mean of 18 kJ/mol (4.8%), and passes the marks that were set beforehand."], "members": [{"member": "Hf(MeCp)H3 (X = H)", "ωB97M-V": 334.7, "PBE0-D3(BJ)": 319.4, "r²SCAN-D4": 322.1, "ωB97M(2)": 333.4, "CCSD(T)": 332.6}, {"member": "Hf(MeCp)Me3 (X = Me)", "ωB97M-V": 332.5, "PBE0-D3(BJ)": 318.5, "r²SCAN-D4": 307.1, "ωB97M(2)": 332.8, "CCSD(T)": 326.1}, {"member": "Hf(MeCp)Et3 (X = Et)", "ωB97M-V": 310.0, "PBE0-D3(BJ)": 291.4, "r²SCAN-D4": 276.5, "ωB97M(2)": 308.0, "CCSD(T)": 305.1}, {"member": "Hf(MeCp)F3 (X = F)", "ωB97M-V": 652.8, "PBE0-D3(BJ)": 633.6, "r²SCAN-D4": 648.8, "ωB97M(2)": 648.5, "CCSD(T)": 658.1}, {"member": "Hf(MeCp)Cl3 (X = Cl)", "ωB97M-V": 490.5, "PBE0-D3(BJ)": 484.5, "r²SCAN-D4": 487.9, "ωB97M(2)": 489.9, "CCSD(T)": 486.7}, {"member": "Hf(MeCp)Br3 (X = Br)", "ωB97M-V": 410.3, "PBE0-D3(BJ)": 415.9, "r²SCAN-D4": 417.5, "ωB97M(2)": 424.0, "CCSD(T)": 422.8}, {"member": "Hf(MeCp)I3 (X = I)", "ωB97M-V": 325.7, "PBE0-D3(BJ)": 337.9, "r²SCAN-D4": 331.0, "ωB97M(2)": 346.2, "CCSD(T)": 344.3}, {"member": "Hf(MeCp)(NH2)3 (X = NH2, amido)", "ωB97M-V": 428.3, "PBE0-D3(BJ)": 410.0, "r²SCAN-D4": 406.1, "ωB97M(2)": 429.8, "CCSD(T)": 425.7}, {"member": "Hf(MeCp)(NMe2)3 (X = NMe2, dimethylamido)", "ωB97M-V": 376.1, "PBE0-D3(BJ)": 357.6, "r²SCAN-D4": 348.8, "ωB97M(2)": 382.9}, {"member": "Hf(MeCp)(NEtMe)3 (X = NEtMe, ethylmethylamido)", "ωB97M-V": 377.8, "PBE0-D3(BJ)": 357.8, "r²SCAN-D4": 348.1, "ωB97M(2)": 383.9}, {"member": "Hf(MeCp)(NEt2)3 (X = NEt2, diethylamido)", "ωB97M-V": 374.6, "PBE0-D3(BJ)": 351.3, "r²SCAN-D4": 341.1, "ωB97M(2)": 379.6}, {"member": "Hf(MeCp)(OH)3 (X = OH, hydroxo)", "ωB97M-V": 517.8, "PBE0-D3(BJ)": 499.2, "r²SCAN-D4": 504.5, "ωB97M(2)": 518.0, "CCSD(T)": 520.1}, {"member": "Hf(MeCp)(OMe)3 (X = OMe, methoxo)", "ωB97M-V": 463.7, "PBE0-D3(BJ)": 442.5, "r²SCAN-D4": 442.5, "ωB97M(2)": 467.6, "CCSD(T)": 476.3}, {"member": "Hf(MeCp)(OEt)3 (X = OEt, ethoxo)", "ωB97M-V": 466.7, "PBE0-D3(BJ)": 444.7, "r²SCAN-D4": 444.6, "ωB97M(2)": 471.3, "CCSD(T)": 480.5}, {"member": "Hf(MeCp)(OiPr)3 (X = OiPr, isopropoxo)", "ωB97M-V": 476.8, "PBE0-D3(BJ)": 454.5, "r²SCAN-D4": 452.8, "ωB97M(2)": 480.1}, {"member": "Hf(MeCp)(OtBu)3 (X = OtBu, tert-butoxo)", "ωB97M-V": 482.8, "PBE0-D3(BJ)": 459.5, "r²SCAN-D4": 456.3, "ωB97M(2)": 484.8}], "agreement": {"margin": 4.0, "all methods": {"on_each_member's_sign": {"agree": 16, "disagree": 0}, "on_each_pair's_order": {"agree": 111, "disagree": 3, "too_close_to_tell": 6}}, "PBE0-D3(BJ) against ωB97M-V": {"on_each_member's_sign": {"agree": 16, "disagree": 0}, "on_each_pair's_order": {"agree": 112, "disagree": 3, "too_close_to_tell": 5}, "mean_difference": -15.2, "mean_absolute_difference_as_percent_of_the_mean_size": 4.1, "mean_absolute_difference_in_changes_between_members_as_percent_of_their_mean_size": 10.0}, "r²SCAN-D4 against ωB97M-V": {"on_each_member's_sign": {"agree": 16, "disagree": 0}, "on_each_pair's_order": {"agree": 111, "disagree": 3, "too_close_to_tell": 6}, "mean_difference": -17.8, "mean_absolute_difference_as_percent_of_the_mean_size": 4.6, "mean_absolute_difference_in_changes_between_members_as_percent_of_their_mean_size": 14.7}, "ωB97M(2) against ωB97M-V": {"on_each_member's_sign": {"agree": 16, "disagree": 0}, "on_each_pair's_order": {"agree": 113, "disagree": 2, "too_close_to_tell": 5}, "mean_difference": 3.73, "mean_absolute_difference_as_percent_of_the_mean_size": 1.1, "mean_absolute_difference_in_changes_between_members_as_percent_of_their_mean_size": 6.5}, "CCSD(T) against ωB97M-V": {"on_each_member's_sign": {"agree": 11, "disagree": 0}, "on_each_pair's_order": {"agree": 50, "disagree": 2, "too_close_to_tell": 3}, "mean_difference": 4.12, "mean_absolute_difference_as_percent_of_the_mean_size": 1.8, "mean_absolute_difference_in_changes_between_members_as_percent_of_their_mean_size": 8.8}}}, {"quantity": "the length of the bond that breaks, in Å", "methods_and_checks": ["Relaxed in PBE0-D3(BJ), in the DFT code. On 33 measured gas-phase bond lengths, PBE0-D3(BJ) is off by a mean of 0.009 Å (0.5%), and passes the marks that were set beforehand."], "members": [{"member": "Hf(MeCp)H3 (X = H)", "PBE0-D3(BJ)": 1.852}, {"member": "Hf(MeCp)Me3 (X = Me)", "PBE0-D3(BJ)": 2.216}, {"member": "Hf(MeCp)Et3 (X = Et)", "PBE0-D3(BJ)": 2.223}, {"member": "Hf(MeCp)F3 (X = F)", "PBE0-D3(BJ)": 1.907}, {"member": "Hf(MeCp)Cl3 (X = Cl)", "PBE0-D3(BJ)": 2.342}, {"member": "Hf(MeCp)Br3 (X = Br)", "PBE0-D3(BJ)": 2.494}, {"member": "Hf(MeCp)I3 (X = I)", "PBE0-D3(BJ)": 2.713}, {"member": "Hf(MeCp)(NH2)3 (X = NH2, amido)", "PBE0-D3(BJ)": 2.04}, {"member": "Hf(MeCp)(NMe2)3 (X = NMe2, dimethylamido)", "PBE0-D3(BJ)": 2.05}, {"member": "Hf(MeCp)(NEtMe)3 (X = NEtMe, ethylmethylamido)", "PBE0-D3(BJ)": 2.055}, {"member": "Hf(MeCp)(NEt2)3 (X = NEt2, diethylamido)", "PBE0-D3(BJ)": 2.063}, {"member": "Hf(MeCp)(OH)3 (X = OH, hydroxo)", "PBE0-D3(BJ)": 1.963}, {"member": "Hf(MeCp)(OMe)3 (X = OMe, methoxo)", "PBE0-D3(BJ)": 1.927}, {"member": "Hf(MeCp)(OEt)3 (X = OEt, ethoxo)", "PBE0-D3(BJ)": 1.929}, {"member": "Hf(MeCp)(OiPr)3 (X = OiPr, isopropoxo)", "PBE0-D3(BJ)": 1.925}, {"member": "Hf(MeCp)(OtBu)3 (X = OtBu, tert-butoxo)", "PBE0-D3(BJ)": 1.934}]}]}